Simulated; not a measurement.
{"series": "Capture at the (+2/+1) level of F_i in silicon, alone and with a neighbouring defect", "what_changes": "the neighbour", "about": "These values are gathered from the members' own records, and the series may have further members that aren't given here. A pair of members is compared in the methods that have both. The methods disagree on it if two put it in opposite orders, each by more than any stated margin, and it's otherwise too close to tell if one is within that margin. Signs are counted likewise. A percentage is null where the mean size is within the margin. Agreement between methods doesn't show that they're right.", "quantities": [{"quantity": "the level above the valence band, in eV", "methods_and_checks": ["DFT, in supercells of 120 to 224 sites, with the screened hybrid HSE06, r²SCAN with 1/ε∞ of exact exchange (DD-r²SCAN), the middle-range hybrid HISS and plain r²SCAN. Each has its own band edges and its own curves, along the line between the two charges' minima. A small v is a vacancy. HSE06's levels passed their lab check, missing 55 measured ones, mostly in Si, Ge and GaN, by 0.13 eV on average (10% of the gap), while HISS's and r²SCAN's failed it. HSE06's differences within a host missed by 0.14 eV, nearly their own mean size, its only three in oxides were about 0.4 eV too shallow, and no gate oxide or silicon nitride was checked."], "members": [{"member": "As_Si–F_i", "note": "+1 is never the stable charge. Its own record has further notes.", "HSE06": 0.7, "DD-r²SCAN": 0.64, "HISS": 0.95, "r²SCAN": 0.4}, {"member": "Sb_Si–F_i", "note": "+1 is never the stable charge. Its own record has further notes.", "HSE06": 0.78, "DD-r²SCAN": 0.72, "HISS": 1.04, "r²SCAN": 0.48}, {"member": "Au_Si–F_i", "note": "Its own record has further notes. In Au_Si–F_i(+2), Au has left its site. In Au_Si–F_i(+1), Au has left its site. It's outside the gap in r²SCAN.", "HISS": 0.23, "r²SCAN": -0.05}, {"member": "Bi_Si–F_i", "note": "+1 is never the stable charge. Its own record has further notes.", "HSE06": 0.78, "DD-r²SCAN": 0.72, "HISS": 1.04, "r²SCAN": 0.47}]}, {"quantity": "the mean of the two charges' relaxation energies, in eV", "methods_and_checks": ["DFT, in supercells of 120 to 224 sites, with the screened hybrid HSE06, r²SCAN with 1/ε∞ of exact exchange (DD-r²SCAN), the middle-range hybrid HISS and plain r²SCAN. Each has its own band edges and its own curves, along the line between the two charges' minima. A small v is a vacancy. These missed their lab check: 20 in HSE06, mostly in GaN, were too large by 0.17 eV on average (53% of their mean), as an offset and not a factor, though changes within a host were good to 28%."], "members": [{"member": "As_Si–F_i", "note": "+1 is never the stable charge. Its own record has further notes. r²SCAN's rests on an extended curve.", "HSE06": 0.18, "DD-r²SCAN": 0.17, "HISS": 0.21, "r²SCAN": 0.12}, {"member": "Sb_Si–F_i", "note": "+1 is never the stable charge. Its own record has further notes. HSE06's, DD-r²SCAN's, HISS's and r²SCAN's rest on an extended curve.", "HSE06": 0.17, "DD-r²SCAN": 0.16, "HISS": 0.2, "r²SCAN": 0.08}, {"member": "Au_Si–F_i", "note": "Its own record has further notes. In Au_Si–F_i(+2), Au has left its site. In Au_Si–F_i(+1), Au has left its site.", "HISS": 0.12, "r²SCAN": 0.07}, {"member": "Bi_Si–F_i", "note": "+1 is never the stable charge. Its own record has further notes. HSE06's, DD-r²SCAN's, HISS's and r²SCAN's rest on an extended curve.", "HISS": 0.17, "r²SCAN": 0.08}]}, {"quantity": "the classical barrier to capturing a hole, in eV, where the level is in the gap and the curves give one under 2.5", "methods_and_checks": ["DFT, in supercells of 120 to 224 sites, with the screened hybrid HSE06, r²SCAN with 1/ε∞ of exact exchange (DD-r²SCAN), the middle-range hybrid HISS and plain r²SCAN. Each has its own band edges and its own curves, along the line between the two charges' minima. A small v is a vacancy. These missed their lab check: half of 16 in HSE06 were 0.12 to 2.3 eV where the measured activation energy is under 0.09, so a high one doesn't show that the real capture is slow."], "members": [{"member": "As_Si–F_i", "note": "+1 is never the stable charge. Its own record has further notes.", "r²SCAN": 0.04}, {"member": "Sb_Si–F_i", "note": "+1 is never the stable charge. Its own record has further notes."}, {"member": "Au_Si–F_i", "note": "Its own record has further notes. In Au_Si–F_i(+2), Au has left its site. In Au_Si–F_i(+1), Au has left its site.", "HSE06": 0.0, "DD-r²SCAN": 0.0, "HISS": 0.02}, {"member": "Bi_Si–F_i", "note": "+1 is never the stable charge. Its own record has further notes. DD-r²SCAN's rests on an extended curve."}]}]}